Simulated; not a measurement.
{"title": "On β-ZrF₄(100), one Zr atom takes 2 NH₃", "sort": "ligand addition", "process": "A model of a step in thermal atomic layer etching. Materials and reagents are varied systematically, so this pair needn't be a known or workable etch.", "surface": "β-ZrF₄(100). The reacting atom is one of the top Zr atoms, chosen for its low coordination. It starts with 6 F as neighbours, of which 1 F is terminal.", "notation": "Each energy is that of its equation's right side less the left, so it's negative where energy is released. What isn't in square brackets is a gas.", "series": [{"series": "On fluorides and fluorinated surfaces, a metal atom takes 2 NH₃", "what_changes": "the surface", "here": "β-ZrF₄(100)"}, {"series": "On surfaces of ZrF₄, a metal atom takes 2 NH₃", "what_changes": "the face or the site", "here": "β-ZrF₄(100)"}, {"series": "On β-ZrF₄(100), one Zr atom takes 2 of a neutral base", "what_changes": "the ligand", "here": "NH₃"}, {"series": "On β-ZrF₄(100), one Zr atom takes one NH₃ after another", "what_changes": "their number", "here": 2}], "method": {"slab": "The slab was cut from the crystal, at r²SCAN+rVV10's lattice, as a stoichiometric and nonpolar one whose ending the learned potential PET-MAD chose. Both its sides were relaxed in r²SCAN+rVV10 before its lowest atoms were held. For this record DFT relaxed all but the 54 held atoms of the slab's 160 (Zr₃₂F₁₂₈), in a periodic cell of 12.59 by 12.59 Å at 75° (1.54 nm²) that is 32.5 Å high.", "dft": "Plane-wave PAW DFT in our DFT code, with a cutoff of 570 eV (around which the plane waves fade out), the Γ point alone, Gaussian smearing of 0.02 eV and a dipole correction. Each gas is one molecule in a box, at the same cutoff. Structures were converged on r²SCAN+rVV10's own forces, to 0.03 eV/Å unless a doubt says otherwise, by our optimiser, in which a learned potential only chooses the next point. Each energy is then a single point with a search for lower electronic states, magnetic ones included. The values in HSE06-D3(BJ), rev-vdW-DF2, RPBE and ωB97M-V are such single points on r²SCAN+rVV10's structures, and not those methods' own minima or saddles. RPBE has no dispersion term, so can put a state that dispersion binds, as it does a large adsorbed molecule, far too high.", "search": "Each changed surface was searched with the potential PET-MAD-S 1.6, learned from r²SCAN without spin, with D3(BJ) added, in 144 to 480 relaxations from random starts, short hot dynamics, ligands placed anew and hops of anions. Only forms in which every ligand is whole and bonded to the reacting atom, and no other metal atom has moved by over 1.6 Å, were counted. Those counts include a deeper search, from new starts and with more moves of anions, for the surface with 2 NH₃ on its Zr atom and the surface without its Zr atom and 4 F. The vacancy was also searched without the limit on moves, which gained 0.1 eV at most. Molecules' shapes and spins were searched with the learned potential OrbMol-v2. DFT relaxed the lowest one or few of each, and its own lowest is given. A lower form may exist.", "crystal": "The bulk crystal is ZrF₄ in the space group C2/c, relaxed in r²SCAN+rVV10, with a 3×3×4 mesh of k-points."}, "known_errors": ["This sort of step hasn't been checked against measurements on surfaces.", "A search with twice the effort and another seed led DFT to a form of one of the changed surfaces over 0.1 eV lower in 11 of 46 repeated cases (by up to 1.33 eV). Those repeats were made without any deeper search. On halides, slabs with 1.5 to 2.1 times the atoms changed 12 cases' energies by 0.076 eV on average (2.1% of their mean size), and by at most 0.22. VASP, on the same structures and where it found the same total moments, changed 26 cases' energies by 0.035 eV on average (1.3% of their mean size), and by at most 0.18. A finer k-mesh changed 24 cases' energies by 0.007 eV on average (0.2% of their mean size), and by at most 0.08.", "With two or more ligands on the atom, one search alone can miss a far lower form. ", "Molecules and crystals passed our check of the changes between like cases, against measured or tabulated enthalpies, which include the vibrations that these energies lack. r²SCAN+rVV10's mean errors, with their shares of the enthalpies' mean size, were 0.17 eV (5%) for 19 sublimations of halides, 0.10 eV (9%) for 13 gaseous dimers and adducts, 0.31 eV (33%) for 9 gas reactions that each exchange two to four F for Cl (half of it from InF₃ alone) and 0.33 eV (35%) for 4 reactions that form gaseous acetylacetonates. In the first two groups its values mostly lie above the enthalpies. On r²SCAN+rVV10's structures the four shares were 4, 8, 50 and 52% in HSE06-D3(BJ); 11, 10, 39 and 46% in rev-vdW-DF2; 43, 42, 41 and 53% in RPBE; 4, 5, 35 and 24% in ωB97M-V.", "Energies are electronic ones, extrapolated to no smearing, with no zero-point, thermal or entropy terms and no spin–orbit coupling. They hold for this slab and coverage, and the slab's size wasn't varied for this case.", "These are differences between minima. No barrier was calculated, nor any decomposition of the ligands, and each gas is the one written molecule, though some would condense or form larger ones."], "values": [{"quantity": "energy to take up the last ligand", "definition": "[the surface with 1 NH₃ on its Zr atom] + NH₃ → [the surface with 2 NH₃ on its Zr atom]", "eV": {"r²SCAN+rVV10": -1.19, "HSE06-D3(BJ)": -1.04, "rev-vdW-DF2": -1.01, "RPBE": -0.32, "ωB97M-V": -1.13}, "agreement": "The 4 methods with dispersion agree on the sign, and span 0.18 eV, or 15% of r²SCAN+rVV10's value. RPBE, without dispersion, has the same sign as r²SCAN+rVV10."}, {"quantity": "energy for the atom to leave with its ligands", "definition": "[the surface with 2 NH₃ on its Zr atom] → [the surface without its Zr atom and 4 F] + ZrF₄(NH₃)₂", "eV": {"r²SCAN+rVV10": 4.32, "HSE06-D3(BJ)": 3.87, "rev-vdW-DF2": 3.3, "RPBE": 0.6, "ωB97M-V": 4.31}, "agreement": "The 4 methods with dispersion agree on the sign, and span 1.02 eV, or 24% of r²SCAN+rVV10's value. RPBE, without dispersion, has the same sign as r²SCAN+rVV10."}, {"quantity": "energy for the atom to leave as its plain halide", "definition": "[the starting surface] → [the surface without its Zr atom and 4 F] + ZrF₄", "eV": {"r²SCAN+rVV10": 3.45, "HSE06-D3(BJ)": 3.1, "rev-vdW-DF2": 2.56, "RPBE": 0.65, "ωB97M-V": 3.49}, "agreement": "The 4 methods with dispersion agree on the sign, and span 0.93 eV, or 27% of r²SCAN+rVV10's value. RPBE, without dispersion, has the same sign as r²SCAN+rVV10."}, {"quantity": "energy of the whole removal from this site", "definition": "[the starting surface] + 2 NH₃ → [the surface without its Zr atom and 4 F] + ZrF₄(NH₃)₂", "eV": {"r²SCAN+rVV10": 1.53, "HSE06-D3(BJ)": 1.31, "rev-vdW-DF2": 0.89, "RPBE": -0.49, "ωB97M-V": 1.59}, "agreement": "The 4 methods with dispersion agree on the sign, and span 0.70 eV, or 46% of r²SCAN+rVV10's value. RPBE, without dispersion, has the opposite sign to r²SCAN+rVV10."}, {"quantity": "energy of the whole removal from the bulk crystal", "definition": "[one Zr atom's share of the bulk crystal] + 2 NH₃ → ZrF₄(NH₃)₂", "eV": {"r²SCAN+rVV10": 0.67, "HSE06-D3(BJ)": 0.5, "rev-vdW-DF2": 0.21, "RPBE": -0.77, "ωB97M-V": 0.72}, "agreement": "The 4 methods with dispersion agree on the sign, and span 0.51 eV, or 76% of r²SCAN+rVV10's value. RPBE, without dispersion, has the opposite sign to r²SCAN+rVV10."}], "states": {"about": "All of these are r²SCAN+rVV10's, unless a key names another method. An atom's number is its place in the cell, and a bonded neighbour is any atom within about 1.3 times the sum of the covalent radii. A slab's gap and edges are those of the whole thin slab at its k-points, surface states and underside included, so they aren't the material's own. Where a molecule has no bound empty level, its LUMO is a state of its box. The dipole is the whole cell's, and is positive where its positive end is on top. Numbers differ from state to state. Positions are those of the reacting atom, its ligands and their bonded neighbours, or of the atoms around a vacancy, with the vacuum along +z.", "each": [{"state": "the starting surface", "formula": "Zr₃₂F₁₂₈", "bonded_neighbours_Å": {"Zr25": "F143 1.87, F133 2.02, F110 2.03, F119 2.04, F124 2.05, F116 2.12"}, "bonds_that_tie_it_to_the_surface_Å": {"Zr25": [2.02, 2.03, 2.04, 2.05, 2.12]}, "bader_charges_e": {"Zr25": 2.88}, "gap_eV": {"r²SCAN+rVV10": 5.56, "HSE06-D3(BJ)": 7.06}, "band_edges_from_the_vacuum_eV": {"r²SCAN+rVV10": {"highest_filled": -10.82, "lowest_empty": -5.26}, "HSE06-D3(BJ)": {"highest_filled": -11.98, "lowest_empty": -4.92}}, "dipole_e_Å": 0.01, "positions_Å": "Zr25 15.18 11.83 17.91; F110 17.09 11.22 18.23; F116 15.98 12.85 16.23; F119 13.26 11.81 17.20; F124 15.23 10.32 16.52; F133 14.82 13.74 18.44; F143 14.66 11.03 19.52"}, {"state": "the surface with 1 NH₃ on its Zr atom", "formula": "Zr₃₂NH₃F₁₂₈", "other_starts_relaxed_by_dft_lie_higher_by_eV": [0.35], "bonded_neighbours_Å": {"Zr25": "F143 1.89, F133 2.07, F110 2.09, F119 2.09, F124 2.11, F116 2.11, N161 2.36"}, "bonds_that_tie_it_to_the_surface_Å": {"Zr25": [2.07, 2.09, 2.09, 2.11, 2.11]}, "ligands'_bonds_to_metal_atoms_Å": ["NH₃: N161–Zr25 2.36"], "rise_from_its_starting_place_Å": 0.04, "bader_charges_e": {"Zr25": 2.87, "N161": -1.16, "sum over the ligands": 0.14}, "gap_eV": {"r²SCAN+rVV10": 5.31, "HSE06-D3(BJ)": 6.61}, "dipole_e_Å": 0.4}, {"state": "the surface with 2 NH₃ on its Zr atom", "formula": "Zr₃₂N₂H₆F₁₂₈", "other_starts_relaxed_by_dft_lie_higher_by_eV": [0.12, 0.17], "bonded_neighbours_Å": {"Zr25": "F143 1.92, F110 2.09, F119 2.12, F133 2.12, F116 2.18, F124 2.23, N165 2.36, N161 2.37"}, "bonds_that_tie_it_to_the_surface_Å": {"Zr25": [2.09, 2.12, 2.12, 2.18, 2.23]}, "ligands'_bonds_to_metal_atoms_Å": ["NH₃: N161–Zr25 2.37", "NH₃: N165–Zr25 2.36"], "rise_from_its_starting_place_Å": 0.17, "bader_charges_e": {"Zr25": 2.84, "N161": -1.12, "N165": -1.14, "sum over the ligands": 0.27}, "gap_eV": {"r²SCAN+rVV10": 4.59, "HSE06-D3(BJ)": 5.85}, "band_edges_from_the_vacuum_eV": {"r²SCAN+rVV10": {"highest_filled": -9.31, "lowest_empty": -4.72}, "HSE06-D3(BJ)": {"highest_filled": -10.22, "lowest_empty": -4.37}}, "dipole_e_Å": 0.47, "positions_Å": "Zr25 15.21 11.90 18.08; F110 17.07 10.97 18.32; F116 15.99 12.89 16.31; F119 13.26 11.57 17.31; F124 15.33 10.41 16.42; F133 14.17 13.74 17.97; F143 14.74 12.14 19.93; N161 16.72 13.50 18.97; H162 17.28 13.06 19.68; H163 16.19 14.25 19.42; H164 17.38 13.94 18.33; N165 14.66 9.77 18.96; H166 15.31 9.03 18.73; H167 13.72 9.49 18.70; H168 14.65 9.87 19.97"}, {"state": "NH₃", "formula": "NH₃", "bader_charges_e": {"N1": -1.05}}, {"state": "the surface without its Zr atom and 4 F", "formula": "Zr₃₁F₁₂₄", "other_starts_relaxed_by_dft_lie_higher_by_eV": [0.0, 0.06, 0.11, 0.2], "bonded_neighbours_Å": {"F121": "Zr27 1.91", "F129": "Zr24 1.89", "F109": "Zr21 1.89", "Zr24": "F139 1.89, F129 1.89, F114 2.02, F115 2.12, F140 2.15, F120 2.17", "Zr21": "F109 1.89, F137 1.89, F138 2.05, F110 2.08, F112 2.13, F124 2.15", "Zr23": "F144 1.86, F111 2.04, F113 2.07, F116 2.07, F132 2.08, F123 2.09", "Zr26": "F89 2.03, F69 2.04, F120 2.05, F91 2.05, F67 2.09, F131 2.10, F128 2.11", "F116": "Zr23 2.07, Zr7 2.21"}, "gap_eV": {"r²SCAN+rVV10": 5.34, "HSE06-D3(BJ)": 6.87}, "dipole_e_Å": -0.05, "positions_Å": "Zr21 18.72 9.60 18.00; Zr23 11.12 11.19 16.97; Zr24 13.94 15.61 17.89; Zr26 16.74 14.57 15.05; F109 17.22 10.01 19.06; F116 12.07 10.85 15.17; F121 15.20 10.43 16.27; F129 13.27 13.93 18.42"}, {"state": "ZrF₄(NH₃)₂", "formula": "ZrN₂H₆F₄", "bonded_neighbours_Å": {"Zr1": "F5 1.93, F4 1.93, F3 1.96, F2 1.96, N10 2.45, N6 2.46"}, "bader_charges_e": {"Zr1": 2.77, "F2": -0.74, "F3": -0.74, "F4": -0.72, "F5": -0.72, "N6": -1.12, "N10": -1.12}, "homo_lumo_gap_eV": {"r²SCAN+rVV10": 7.19, "HSE06-D3(BJ)": 8.13}, "positions_Å": "Zr1 9.13 7.87 9.25; F2 8.07 6.24 9.44; F3 8.98 9.76 8.77; F4 10.01 7.97 10.97; F5 10.56 7.28 8.09; N6 7.22 8.62 10.59; H7 7.58 8.69 11.54; H8 6.44 7.97 10.61; H9 6.87 9.54 10.33; N10 7.86 7.80 7.15; H11 7.10 7.13 7.15; H12 8.54 7.49 6.46; H13 7.52 8.70 6.85"}, {"state": "ZrF₄", "formula": "ZrF₄", "bonded_neighbours_Å": {"Zr1": "F5 1.90, F3 1.90, F2 1.90, F4 1.90"}, "bader_charges_e": {"Zr1": 2.75, "F5": -0.69}}]}, "run_times": ["r²SCAN+rVV10 relaxation in our DFT code, with the learned potential PET-MAD choosing the steps, 16 runs (155 to 168 atoms): 52 to 735 s each on 16 vCPUs (AMD EPYC, Intel Xeon).", "r²SCAN+rVV10 single point in our DFT code, with a search for lower electronic states, 16 runs (155 to 168 atoms): 105 to 366 s each on 16 vCPUs (AMD EPYC, AMD EPYC 9755, Intel Xeon).", "search for low forms with the learned potential PET-MAD and D3(BJ), 5 runs (155 to 168 atoms): 1,447 to 3,396 s each on 16 vCPUs (Intel Xeon).", "search for low forms with the learned potential PET-MAD and D3(BJ), 3 runs (155 to 160 atoms): 2,904 to 3,748 s each on 32 vCPUs (AMD EPYC).", "rev-vdW-DF2 single point in our DFT code, with a search for lower electronic states, 5 runs (155 to 168 atoms): 51 to 108 s each on 16 vCPUs (AMD EPYC).", "RPBE single point in our DFT code, with a search for lower electronic states, 5 runs (155 to 168 atoms): 42 to 131 s each on 16 vCPUs (AMD EPYC, Intel Xeon).", "HSE06-D3(BJ) single point in our DFT code, with a search for lower electronic states, 2 runs (155 to 160 atoms): 21 to 23 s each on one H200.", "ωB97M-V single point in our DFT code, with a search for lower electronic states (160 atoms): 59 s on one H200.", "HSE06-D3(BJ) single point in our DFT code, with a search for lower electronic states, 2 runs (164 to 168 atoms): 682 to 808 s each on 16 vCPUs (AMD EPYC).", "a run of our DFT code that needed more memory, 2 runs (164 to 168 atoms): 1,449 to 2,092 s each on 16 vCPUs (AMD EPYC 9755, Intel Xeon).", "ωB97M-V single point in our DFT code, with a search for lower electronic states, 2 runs (164 to 168 atoms): 2,840 to 3,316 s each on 32 vCPUs (AMD EPYC 9755).", "search for a molecule's low forms with the learned potential OrbMol-v2, 3 runs (5 to 13 atoms): 13 to 29 s each on 8 vCPUs (AMD EPYC, Intel Xeon).", "r²SCAN+rVV10 relaxation of a molecule in our DFT code, with the learned potential OrbMol-v2 choosing the steps, 3 runs (4 to 13 atoms): 15 to 52 s each on 16 vCPUs (AMD EPYC, Intel Xeon).", "r²SCAN+rVV10 single point of a molecule in our DFT code, with a search for lower electronic states, 3 runs (4 to 13 atoms): 36 to 154 s each on 8 vCPUs (AMD EPYC, Intel Xeon).", "rev-vdW-DF2 single point of a molecule in our DFT code, with a search for lower electronic states, 3 runs (4 to 13 atoms): 20 to 64 s each on 8 vCPUs (AMD EPYC, Intel Xeon).", "RPBE single point of a molecule in our DFT code, with a search for lower electronic states, 3 runs (4 to 13 atoms): 12 to 29 s each on 8 vCPUs (AMD EPYC, Intel Xeon).", "HSE06-D3(BJ) single point of a molecule in our DFT code, with a search for lower electronic states (4 atoms): 23 s on 8 vCPUs (AMD EPYC).", "ωB97M-V single point of a molecule in our DFT code, with a search for lower electronic states (4 atoms): 68 s on 8 vCPUs (AMD EPYC).", "HSE06-D3(BJ) single point in our DFT code, with a search for lower electronic states (155 atoms): 22 s on one H100.", "ωB97M-V single point in our DFT code, with a search for lower electronic states, 2 runs (155 atoms): 62 to 63 s each on one H100.", "HSE06-D3(BJ) single point of a molecule in our DFT code, with a search for lower electronic states (13 atoms): 34 s on 16 vCPUs (AMD EPYC).", "ωB97M-V single point of a molecule in our DFT code, with a search for lower electronic states (13 atoms): 118 s on 16 vCPUs (AMD EPYC).", "HSE06-D3(BJ) single point of a molecule in our DFT code, with a search for lower electronic states (5 atoms): 12 s on one H200.", "ωB97M-V single point of a molecule in our DFT code, with a search for lower electronic states (5 atoms): 14 s on one H200.", "r²SCAN+rVV10 single point of the bulk crystal in our DFT code, with a search for lower electronic states (30 atoms): 18 s on 16 vCPUs (AMD EPYC).", "rev-vdW-DF2 single point of the bulk crystal in our DFT code, with a search for lower electronic states (30 atoms): 11 s on 16 vCPUs (AMD EPYC).", "RPBE single point of the bulk crystal in our DFT code, with a search for lower electronic states (30 atoms): 10 s on 16 vCPUs (AMD EPYC).", "HSE06-D3(BJ) single point of the bulk crystal in our DFT code, with a search for lower electronic states (30 atoms): 23 s on one H200.", "ωB97M-V single point of the bulk crystal in our DFT code, with a search for lower electronic states (30 atoms): 36 s on one H200."]}